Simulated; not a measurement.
{"formula": "C14H32Gd2O28", "space_group": "P-1", "property": "magnetocrystalline anisotropy and orbital moments", "method": {"name": "r²SCAN with spin–orbit coupling, in the projected form, by second variation, and then self-consistently", "program": "dft", "known_error": "On insulators of Gd and Eu in our tests, the results that passed our checks missed the measured anisotropy by up to 0.4 meV for each such atom. r²SCAN has no unique form for spins that can tilt. On 60 random magnets with small cells, in the DFT code but with older PAW data and coarser k-meshes, the spin–orbit part in its multicollinear form, which we trust less, differed from the projected form's by a median of 21%, and had the other sign for 6."}, "notes": ["These values belong to the calculated collinear order, which may well not be the real one, and another order would have others.", "A half-filled f shell has next to no orbital moment, so its own anisotropy is small. In our tests on gadolinium and on compounds of it and of europium, the results that passed our checks missed the measured anisotropy by up to 0.4 meV for each such atom in insulators, in r²SCAN, and by up to 1.8 in metals, in PBEsol.", "The anisotropy is for 0 K, and includes the dipolar energy. We haven't tested the orbital moments against measurements.", "The remaining notes are on the crystal's structure and ground state.", "The gap in r²SCAN+rVV10 is typically 20 to 30% too narrow, by our tests.", "r²SCAN+rVV10 can choose the wrong magnetic order, or give one to a crystal that really has none."], "caution": "Some of these results are doubtful; see the notes after them.", "structure": {"cell": {"a": 6.078, "b": 8.679, "c": 12.982, "alpha": 100.67, "beta": 101.69, "gamma": 96.91}, "sites": [["Gd", "2i", 0.2511, 0.2226, 0.224], ["H", "2i", 0.0613, 0.7514, 0.426], ["H", "2i", 0.1552, 0.64, 0.9976], ["H", "2i", 0.1173, 0.3554, 0.789], ["H", "2i", 0.1757, 0.1136, 0.6848], ["H", "2i", 0.1807, 0.9272, 0.3149], ["H", "2i", 0.1663, 0.3183, 0.4538], ["H", "2i", 0.2138, 0.5189, 0.0688], ["H", "2i", 0.2522, 0.9831, 0.5191], ["H", "2i", 0.3003, 0.591, 0.5005], ["H", "2i", 0.3697, 0.495, 0.7435], ["H", "2i", 0.2843, 0.4559, 0.8942], ["H", "2i", 0.3501, 0.758, 0.8579], ["H", "2i", 0.366, 0.2231, 0.8741], ["H", "2i", 0.4232, 0.3087, 0.6027], ["H", "2i", 0.46, 0.2082, 0.0306], ["H", "2i", 0.4656, 0.8965, 0.1112], ["C", "2i", 0.0511, 0.9297, 0.0185], ["C", "2i", 0.0795, 0.9527, 0.5302], ["C", "2i", 0.0906, 0.991, 0.6508], ["C", "2i", 0.2324, 0.8842, 0.7073], ["C", "2i", 0.2488, 0.5952, 0.2896], ["C", "2i", 0.3964, 0.5109, 0.4591], ["C", "2i", 0.4653, 0.576, 0.3668], ["O", "2i", -0.0023, 0.7979, 0.9534], ["O", "2i", 0, 0.2134, 0.5105], ["O", "2i", 0.1313, 0.0305, 0.3292], ["O", "2i", 0.1354, 0.7967, 0.7577], ["O", "2i", 0.158, 0.7165, 0.313], ["O", "2i", 0.1686, 0.4847, 0.2085], ["O", "2i", 0.1809, 0.9588, 0.1108], ["O", "2i", 0.2573, 0.5639, 0.0116], ["O", "2i", 0.2607, 0.3607, 0.4086], ["O", "2i", 0.2793, 0.3867, 0.8231], ["O", "2i", 0.3893, 0.1275, 0.9027], ["O", "2i", 0.4267, 0.5399, 0.6862], ["O", "2i", 0.4349, 0.8915, 0.6988], ["O", "2i", 0.4948, 0.2547, 0.1095]], "relaxed_in": "r²SCAN+rVV10", "starting_structure": "a measured one from the Crystallography Open Database"}, "values": {"anisotropy_constant_MJ_per_m3": 0.015, "anisotropy_energy_meV_per_magnetic_atom": 0.03, "easy_axis": "[1 −0.42 0.99]", "hard_axis": "[−0.89 1 0.50]", "direction_is_clear_of_the_known_error": false, "spin_magnetisation_T": 0.25, "orbital_moments_μB": {"spins along [1 −0.42 0.99]": {"Gd": 0.014}, "spins along [1 0.59 0.07]": {"Gd": 0.013}}}, "ground_state": {"method": "r²SCAN+rVV10", "program": "dft", "energy_above_hull_meV_per_atom": 91, "magnetic_order": "ferromagnetic", "kind_of_order_is_decided_in_this_method": false}, "notes_on_the_results": {"notes": ["Spin–orbit coupling is added to the collinear state by second variation, and then self-consistently. In r²SCAN the spin moments within atomic spheres are Gd 6.88 μB. Without spin–orbit coupling, and on a rough k-mesh, the gap is about 4.3 eV. With the coupling, the narrowest in the self-consistent runs is 4.32 eV.", "The easiest direction comes out as [1 −0.42 0.99]. Spins along [1 0.59 0.07] cost 0.0301 meV per magnetic atom more, and along [−0.89 1 0.50], the hardest, 0.0702. The barrier between the first two is K = 0.0148 MJ/m³. K is less than semilocal functionals can miss by for half-filled f shells, so which direction is easier isn't settled.", "In meV per magnetic atom, the energy along [1 0.59 0.07] less that along [1 −0.42 0.99] is made of +0.0384 from spin–orbit coupling in second variation, +0.0002 from making it self-consistent and −0.0084 from the dipolar fields between the atoms (without a sample's shape). Half the change in each element's spin–orbit energy is Gd +0.0353, H +0.0000, C +0.0001, O −0.0022. That splits what two elements cause together equally between them, and would add up to the first part if second order were exact.", "Orbital moments are means over a site's atoms, projected on orthogonalised (Löwdin) atomic orbitals, in second variation, and positive where parallel to the atom's spin.", "The anisotropy field 2|K|/M would be 0.149 T and the hardness 0.54, but no field, magnetic hardness or energy product is given as a value, since K's sign isn't settled.", "The dipolar part is summed over the spin density of the run without spin–orbit coupling. It leaves out each atom's field on itself, taking an atom to be all the points that lie nearest to it. With touching spheres as the atoms, it would be −0.0086 meV per magnetic atom, in place of −0.0084.", "In its projected form, r²SCAN sees the spin density only along the direction that is being tested, so a tilt of the spins away from that direction has no exchange field.", "The finest k-mesh has 160 points, with a smearing of 0.05 eV. The directions are compared by their free energies at that smearing. The PAW data and the cutoff, of 594 eV, are the defaults of the DFT code.", "The remaining notes are on the crystal's structure and ground state.", "The magnetic order is undecided, since the lowest states are too close to rank with confidence."]}, "run_times": {"this_property": ["r²SCAN single point (76 atoms, 20 k-points, spin-polarised): 15 s on 16 vCPUs (Intel Xeon).", "NumPy and SciPy, dipolar sum over the spin density: 34 s on 16 vCPUs (Intel Xeon).", "r²SCAN single point with force-theorem magnetic anisotropy, continued from the converged state, 2 runs (76 atoms, 20 k-points, spin-polarised): 36 s and 2.5 min (160-point k-mesh for the non-self-consistent bands) on 16 vCPUs (Intel Xeon).", "r²SCAN+SOC single point, 6 runs (76 atoms, 160 k-points, non-collinear): 4.7 to 6.6 min each on 16 vCPUs (Intel Xeon), summing to 35 min.", "Together these used 10 vCPU-hours."]}}